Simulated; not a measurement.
{"formula": "Ba12PtAu6", "space_group": "R-3", "property": "electric field gradients and quadrupole couplings", "method": {"name": "r²SCAN", "program": "dft", "known_error": "These runs use's own PAW data, which differ from the ground state's."}, "notes": ["The gradients are for atoms at rest. Vzz is the tensor's principal value of largest size. A coupling is the size of eQVzz/h, for the isotope's tabulated quadrupole moment Q (Stone, IAEA, INDC(NDS)-0833, 2021). A site's number counts its element's sites in the structure's order.", "Spin–orbit coupling is left out, which can move the gradients at and beside Pt and Au. In our tests it moved some heavy elements' by next to nothing, and Bi's in Bi₂Se₃ by over half.", "We haven't compared a gradient at Pt with measurement, so the known error doesn't cover it."], "caution": "Some of these results are doubtful; see the notes after them.", "values": {"sites": {"Ba1": {"Vzz_1e21_V_per_m2": -3.81, "asymmetry": 0.95, "isotope": "137Ba", "quadrupole_coupling_size_MHz": 21.7, "highest_NQR_line_MHz": 12.4}, "Ba2": {"Vzz_1e21_V_per_m2": 4.24, "asymmetry": 0.44, "isotope": "137Ba", "quadrupole_coupling_size_MHz": 24.2, "highest_NQR_line_MHz": 12.5}, "Pt": {"Vzz_1e21_V_per_m2": -9.62, "asymmetry": 0.0}, "Au": {"Vzz_1e21_V_per_m2": -14.0, "asymmetry": 0.71, "Vzz_axis": "at 80° to its shortest bond (to Ba)", "isotope": "197Au", "quadrupole_coupling_size_MHz": 185, "highest_NQR_line_MHz": 99.8}}}, "structure": {"cell": {"a": 14.476, "c": 13.66}, "sites": [["Ba", "18f", 0.0262, 0.2154, 0.3938], ["Ba", "18f", 0.0383, 0.199, 0.8823], ["Pt", "3a", 0, 0, 0], ["Au", "18f", 0.0448, 0.2656, 0.6459]], "relaxed_in": "r²SCAN", "starting_structure": "a calculated one from the Alexandria database"}, "ground_state": {"method": "r²SCAN", "program": "dft", "energy_above_hull_meV_per_atom": 21, "magnetic_order": "none"}, "notes_on_the_results": {"notes": ["By Löwdin's projections in the DFT code, Au's d orbitals hold 9.71 electrons, and dxy + dx²−y² − (dxz + dyz)/2 − dz² is −0.01, with z along the axis of Vzz. These counts move charge from anions to cations, so they compare only between sites with like neighbours, and to about 0.03 electron. A positive imbalance makes Vzz more positive, but uneven p orbitals, which aren't counted, often outweigh it.", "The gradient at Pt is what is left of large parts that cancel.", "The gradient at Au is less sure than the known error says. Those of linear gold(I) were 11 to 38% too small, and those of square-planar gold(III) up to 1.9 mm/s off, most of all where the measured one is near zero.", "At Ba1, Ba2 and Pt, a coarser mesh of k-points may change the gradient by up to a quarter, or by 0.04 × 10²¹ V/m² where it is small.", "Where the asymmetry is near 1, Vzz's sign and axis say little."]}, "run_times": {"this_property": ["r²SCAN single point with electric field gradients (19 atoms, 275 k-points): 54 s on 16 vCPUs (Intel Xeon).", "r²SCAN single point with electric field gradients on a coarser k-mesh as a check (19 atoms, 128 k-points): 3.9 min on 4 vCPUs (Intel Xeon).", "r²SCAN single point (19 atoms, 128 k-points): 27 s on 16 vCPUs (AMD EPYC).", "Together these used 37 vCPU-minutes."]}}